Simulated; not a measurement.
{"formula": "Na2ZrTe2Se", "space_group": "C2/m", "property": "orbital make-up of the electronic states", "method": {"name": "r²SCAN+rVV10, with Löwdin's projections of the states", "program": "our DFT code", "known_error": "In our tests on 61 crystals, our DFT code and VASP agreed within 0.05 eV on a centre and 1 point on a share nine times in ten, but another choice of orbitals often changes a share by 10 to 60% of itself, and typically moves a centre by 0.1 eV, or by 0.3 for an early metal's d and 0.7 for a metal's p."}, "notes": ["Our DFT code projects the states on free atoms' orbitals, made orthogonal by Löwdin's method, and our own script averages over energy, so counts and shares are approximate.", "A shell's centre is the mean energy of the middle 80% of its filled states, over all its element's atoms, and its marks are the means around their 10% and 90% points. Its count includes its share of the bonds, so a formally empty shell has one too.", "Energies are from the valence-band top, and states are counted down to −17 eV. A shell may have gaps between its marks, so its centre is a mean and needn't be a level. Weight in a distant band can pull a mark far out, and the centre too.", "The shares of the highest filled and the lowest empty state are means over any states that are degenerate with them. Those within 0.3 eV can differ, since a flatter band nearby can outweigh that state.", "The rest of the states lies in shells that aren't named, such as most elements' outer s, or in no orbital, as between the atoms. Most metals' empty p shells aren't projected on, so their neighbours' counts and shares take in part of that weight.", "These states are calculated without spin–orbit coupling, which would split Se 4p and Te 5p.", "The remaining notes are on the crystal's structure and ground state.", "Without spin–orbit coupling, a narrow gap in r²SCAN+rVV10 of a compound of Sb, Te, Hg or Tl can be too wide as well as too narrow.", "With spin–orbit coupling a gap in r²SCAN+rVV10 is usually too narrow, so it needn't be nearer the real one than the gap without."], "values": {"filled_shells": {"Zr 4d": {"electrons_per_atom": 2.6, "centre_eV": null, "lower_mark_eV": null, "upper_mark_eV": -1.2}, "Te 5s": {"electrons_per_atom": 1.8, "centre_eV": -10.4, "lower_mark_eV": -10.8, "upper_mark_eV": -9.3}, "Te 5p": {"electrons_per_atom": 4.8, "centre_eV": -1.89, "lower_mark_eV": -3.5, "upper_mark_eV": -0.6}, "Se 4p": {"electrons_per_atom": 4.8, "centre_eV": -2.67, "lower_mark_eV": -3.8, "upper_mark_eV": -1.1}}, "shares_within_0.3_eV_of_the_valence_band_top_percent": {"Te 5p": 82, "Se 4p": 11, "Zr 4d": 5, "the rest": 2}, "shares_within_0.3_eV_of_the_conduction_band_bottom_percent": {"Zr 4d": 75, "Te 5p": 7, "Se 4p": 5, "Te 5s": 1, "the rest": 12}, "shares_of_the_highest_filled_state_percent": {"Te 5p": 86, "Se 4p": 8, "Zr 4d": 5, "the rest": 1}, "shares_of_the_lowest_empty_state_percent": {"Zr 4d": 77, "Se 4p": 4, "Te 5p": 3, "Te 5s": 1, "the rest": 15}}, "structure": {"cell": {"a": 7.343, "b": 12.553, "c": 7.544, "beta": 108.9}, "sites": [["Na", "2a", 0, 0, 0], ["Na", "2d", 0, 0.5, 0.5], ["Na", "4g", 0, 0.3537, 0], ["Zr", "4h", 0, 0.1562, 0.5], ["Te", "8j", 0.2444, 0.1801, 0.266], ["Se", "4i", 0.2097, 0, 0.7171]], "relaxed_in": "r²SCAN+rVV10", "starting_structure": "a calculated one from the Open Quantum Materials Database"}, "ground_state": {"method": "r²SCAN+rVV10", "program": "our DFT code", "energy_above_hull_meV_per_atom": 11, "magnetic_order": "none"}, "notes_on_the_results": {"notes": ["Part of Zr 4d lies far down, among the s bands, which pull its lower mark down to −7.4 eV, and can pull its centre too, which comes out at −2.75 eV, so neither is given as a value."]}, "run_times": {"this_property": ["Our DFT code, r²SCAN+rVV10 single point with density of states (12 atoms, 4×4×4 k-mesh, 648-point k-mesh for the density of states): 61 s on 16 vCPUs (Intel Xeon)."]}}